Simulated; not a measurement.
{"formula": "YSc(AsO4)2", "space_group": "I-4m2", "property": "Bader charges", "method": {"name": "r²SCAN, with Bader's analysis of the density", "program": "our DFT code", "known_error": "In our tests on over 100 crystals, our DFT code's and VASP's mean charges of an element differed by 0.01 e in the median, and by about 0.3 e at most, in perchlorates, where our DFT code's match a calculation with all the electrons."}, "notes": ["A Bader charge is not an oxidation state: in a salt it's usually smaller, and in an alloy it also counts how the atoms share the space.", "Our own script averages the atoms' charges, and gives any maximum of the density on a bond between two like atoms of a non-metal or metalloid to those atoms.", "The remaining notes are on the crystal's structure and ground state.", "The gap in r²SCAN is typically 20 to 30% too narrow, by our tests."], "structure": {"cell": {"a": 6.917, "c": 6.192}, "sites": [["Y", "2a", 0, 0, 0], ["Sc", "2c", 0, 0.5, 0.25], ["As", "2b", 0, 0, 0.5], ["As", "2d", 0, 0.5, 0.75], ["O", "8i", 0.1878, 0, 0.6749], ["O", "8i", 0.3205, 0, 0.0669]], "relaxed_in": "r²SCAN", "starting_structure": "a calculated one from the Alexandria database"}, "values": {"mean_charges_e": {"Y": 2.32, "Sc": 2.22, "As": 2.84, "O": -1.28}, "mean_basin_volumes_Å3": {"Y": 11.4, "Sc": 8.6, "As": 7.6, "O": 14.1}}, "ground_state": {"method": "r²SCAN", "program": "our DFT code", "energy_above_hull_meV_per_atom": 19, "magnetic_order": "none"}, "run_times": {"this_property": ["Our DFT code, r²SCAN single point with Bader charges (12 atoms, 256 k-points): 18 s on 4 vCPUs (AMD EPYC)."]}}